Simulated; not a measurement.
{"material": "amorphous Al₆₁Si₃₄B₅ oxynitride with 42% N", "family": "silicate glasses and oxynitrides", "design": {"base": "Al", "second": "Si", "second_percent": 34, "third": "B", "third_percent": 5, "fourth": null, "fourth_percent": 0, "nitrogen": 42}, "nominal_atomic_percent": {"Al": 25.63, "B": 2.1, "N": 24.35, "O": 33.63, "Si": 14.28}, "method": "One cell of this glass, which learned potentials quenched from the melt and DFT then relaxed. One cell's values scatter about the glass's. Springs kept the hot anions from pairing. So fast a quench leaves more disorder than a real glass has, and the composition may really crystallise or unmix. VASP then calculated the cells in r²SCAN+rVV10 at one k-point, without spin. A cell counts as relaxed if no force is over 0.15 eV/Å. A learned potential proposes how the ions follow a strain or a field, and directions in which it slides are pinned. That can leave one cell's modulus a fifth too high. The moduli are Voigt's averages, an upper bound. Neighbours are counted within 1.32 times the cation's usual distance to its three nearest anions, and their means are over the cations. The mean bond length averages each kind of bond's median. The formation energy is from the elements' crystals and molecules, whose runs had their own cutoff and k-meshes, with no correction. The electrons' responses are plain r²SCAN's. The spectrum is of independent electrons on a finer mesh, with the empty bands raised by HSE06's shift. Tauc's line is fitted where α is 30,000 to 200,000 per cm, and no gap is given where it ends well below the cells' lowest transitions. The index is at 633 nm, from ε∞ in a finite field, with that spectrum's dispersion.", "check_against_measurements": {"summary": "Against measurements on dense films and bulk glasses of oxides and oxynitrides, this method's mean error, and its root-mean-square error in a change, were: density 1% low and 5% (45 cases); Young's modulus 18% low and 21% (29 cases); index 1% high and 3% (34 cases); dielectric constant κ 3% low and 37% (76 cases); Tauc gap 13% low and 23% (31 cases, and 1 with no value). Over amorphous materials of all sorts, they were 1% high and 2% for 50 bond lengths, and 1% high and 13% for 53 coordination numbers. No formation energy or thermal conductivity was compared.", "properties": {"density": {"bar": "met", "least_change_taken_as_resolved": "12%"}, "Young's modulus": {"bar": "missed, with an error in a change of 21% (23% among films), against a bar of 11% and 64% for predicting no change", "least_change_taken_as_resolved": "26%"}, "refractive index": {"bar": "missed, with an error in a change of 4.1% among films, against a bar of 3.5% and 19% for predicting no change", "least_change_taken_as_resolved": "7%"}, "dielectric constant κ": {"bar": "missed, with an error in a change of 37% (45% among films), against a bar of 15% and 90% for predicting no change", "least_change_taken_as_resolved": "45%"}, "Tauc gap": {"bar": "missed, with an error in a change of 23%, against a bar of 9% and 39% for predicting no change", "least_change_taken_as_resolved": "26%"}, "mean bond length": {"bar": "missed, with an error in a change of 2.7% among films, against a bar of 2% and 22% for predicting no change", "least_change_taken_as_resolved": "4%"}, "mean coordination number": {"bar": "missed, with an error in a change of 13% (15% among films), against a bar of 10% and 69% for predicting no change", "least_change_taken_as_resolved": "17%"}}}, "atoms_in_the_cell": {"Al": 26, "B": 2, "N": 24, "O": 34, "Si": 14}, "density_g_per_cm3": 3.027, "youngs_modulus_gpa": 173.291, "mean_coordination": 4.167, "mean_bond_length_angstrom": 1.786, "formation_energy_ev_per_atom": -2.258, "static_dielectric_constant": 8.625, "refractive_index": 1.816, "tauc_gap_ev": 5.066, "bulk_modulus_gpa": 129.706, "shear_modulus_gpa": 67.834, "electronic_dielectric_constant": 3.228, "hse06_gap_between_levels_at_gamma_ev": 4.108, "failures": [], "structure_from_the_learned_potential": {"cubic_cell_side_angstrom": 10.316, "positions_angstrom": {"Al": [[10.29, 9.059, 0.053], [2.526, 7.424, 9.601], [0.462, 9.886, 5.885], [7.836, 7.652, 8.291], [5.496, 5.885, 5.096], [10.028, 3.682, 9.025], [4.173, 8.563, 4.195], [4.108, 1.248, 2.619], [3.845, 4.358, 2.925], [6.678, 2.901, 1.924], [8.925, 2.402, 4.083], [0.492, 4.656, 3.147], [9.128, 9.471, 3.336], [1.296, 7.879, 3.78], [2.006, 2.572, 0.54], [5.64, 0.921, 4.788], [6.049, 0.114, 7.831], [9.59, 1.472, 1.06], [6.17, 9.682, 1.919], [7.956, 4.871, 7.403], [7.749, 4.856, 4.36], [1.322, 2.35, 3.658], [7.19, 2.429, 9.613], [2.463, 10.198, 8.515], [3.297, 3.757, 6.061], [7.375, 6.951, 2.615]], "B": [[6.559, 3.141, 5.808], [2.799, 5.352, 0.876]], "N": [[2.106, 10.3, 6.718], [4.463, 10.195, 8.775], [6.188, 8.478, 8.057], [2.851, 4.145, 0.087], [1.557, 8.924, 9.431], [1.167, 0.462, 4.304], [7.439, 0.955, 8.512], [6.688, 4.621, 5.969], [4.199, 7.797, 10.276], [10.293, 3.603, 4.624], [10.167, 10.034, 1.863], [3.993, 0.156, 4.361], [9.388, 0.155, 6.889], [5.319, 7.687, 5.322], [3.94, 5.017, 4.684], [7.926, 7.655, 6.416], [9.396, 5.553, 6.33], [6.464, 6.607, 1.043], [2.277, 1.434, 2.129], [7.775, 2.379, 5.715], [3.82, 5.784, 1.802], [6.545, 10.182, 6.014], [1.861, 5.0, 6.1], [10.118, 8.368, 4.759]], "O": [[1.761, 6.327, 0.656], [9.814, 0.517, 9.776], [10.146, 5.372, 9.442], [0.286, 2.747, 0.127], [2.657, 2.356, 5.123], [10.024, 2.249, 2.649], [2.759, 1.422, 9.671], [6.396, 5.771, 3.573], [2.077, 3.853, 2.859], [2.738, 7.61, 4.848], [9.787, 7.502, 0.806], [6.436, 9.28, 0.236], [8.676, 0.549, 4.362], [0.313, 3.333, 7.436], [1.313, 6.13, 3.715], [3.753, 3.658, 7.717], [8.687, 6.362, 3.908], [8.933, 8.792, 8.985], [4.589, 0.432, 1.14], [7.799, 1.797, 0.959], [5.177, 5.144, 9.316], [7.675, 3.447, 3.286], [8.255, 3.545, 8.595], [4.868, 2.948, 2.504], [6.969, 4.03, 0.511], [9.933, 5.099, 1.758], [2.151, 8.88, 2.657], [7.504, 5.989, 8.837], [4.984, 8.302, 2.553], [5.413, 2.277, 9.791], [7.611, 8.726, 2.769], [5.338, 2.514, 5.593], [6.123, 0.811, 3.059], [2.883, 6.095, 8.531]], "Si": [[4.363, 1.107, 9.971], [4.817, 7.081, 1.352], [0.317, 4.344, 6.179], [6.516, 5.44, 10.141], [2.615, 0.689, 5.287], [8.1, 0.747, 5.98], [0.075, 6.046, 0.547], [2.508, 5.944, 4.936], [5.285, 8.785, 9.504], [8.874, 0.096, 8.514], [3.631, 4.717, 8.926], [6.419, 8.412, 6.3], [1.391, 0.022, 2.586], [9.131, 7.026, 5.431]]}}, "structure_relaxed_by_dft": {"cubic_cell_side_angstrom": 10.307, "positions_angstrom": {"Al": [[10.282, 9.062, 0.047], [2.53, 7.422, 9.572], [0.465, 9.878, 5.864], [7.843, 7.644, 8.273], [5.475, 5.898, 5.121], [10.021, 3.676, 9.028], [4.157, 8.562, 4.195], [4.112, 1.246, 2.614], [3.831, 4.346, 2.917], [6.67, 2.881, 1.921], [8.909, 2.402, 4.075], [0.464, 4.63, 3.144], [9.121, 9.466, 3.329], [1.295, 7.842, 3.769], [2.008, 2.581, 0.547], [5.649, 0.96, 4.791], [6.049, 0.113, 7.828], [9.582, 1.475, 1.062], [6.165, 9.682, 1.923], [7.969, 4.89, 7.401], [7.7, 4.858, 4.338], [1.314, 2.343, 3.661], [7.185, 2.437, 9.601], [2.457, 10.197, 8.508], [3.365, 3.718, 6.041], [7.372, 6.951, 2.615]], "B": [[6.521, 3.154, 5.825], [2.796, 5.358, 0.871]], "N": [[2.111, 10.291, 6.706], [4.46, 10.182, 8.765], [6.199, 8.477, 8.059], [2.852, 4.151, 0.084], [1.554, 8.915, 9.41], [1.175, 0.459, 4.295], [7.439, 0.97, 8.486], [6.688, 4.629, 5.973], [4.195, 7.797, 10.275], [10.289, 3.578, 4.639], [10.161, 10.028, 1.855], [3.999, 0.167, 4.352], [9.384, 0.157, 6.874], [5.265, 7.688, 5.361], [3.947, 5.001, 4.666], [7.902, 7.624, 6.39], [9.425, 5.557, 6.351], [6.457, 6.603, 1.052], [2.279, 1.426, 2.123], [7.693, 2.346, 5.661], [3.805, 5.784, 1.808], [6.528, 10.166, 6.006], [1.894, 4.955, 6.116], [10.111, 8.358, 4.75]], "O": [[1.76, 6.341, 0.636], [9.802, 0.518, 9.774], [10.149, 5.368, 9.426], [0.285, 2.741, 0.13], [2.652, 2.354, 5.105], [10.009, 2.261, 2.642], [2.75, 1.425, 9.662], [6.372, 5.816, 3.593], [2.063, 3.845, 2.838], [2.732, 7.584, 4.839], [9.767, 7.509, 0.794], [6.443, 9.279, 0.247], [8.686, 0.548, 4.361], [0.308, 3.309, 7.444], [1.285, 6.092, 3.75], [3.775, 3.631, 7.717], [8.684, 6.331, 3.907], [8.934, 8.788, 8.963], [4.588, 0.43, 1.134], [7.794, 1.789, 0.953], [5.191, 5.136, 9.297], [7.663, 3.458, 3.273], [8.245, 3.551, 8.587], [4.865, 2.946, 2.503], [6.96, 4.021, 0.514], [9.925, 5.105, 1.746], [2.148, 8.858, 2.653], [7.509, 5.995, 8.835], [4.985, 8.305, 2.566], [5.411, 2.276, 9.78], [7.602, 8.723, 2.777], [5.273, 2.545, 5.621], [6.121, 0.825, 3.054], [2.921, 6.096, 8.507]], "Si": [[4.357, 1.105, 9.956], [4.808, 7.077, 1.362], [0.342, 4.329, 6.188], [6.52, 5.44, 10.139], [2.619, 0.689, 5.276], [8.083, 0.739, 5.977], [0.077, 6.055, 0.536], [2.508, 5.912, 4.948], [5.294, 8.774, 9.509], [8.872, 0.106, 8.5], [3.642, 4.702, 8.916], [6.4, 8.4, 6.302], [1.398, 0.016, 2.575], [9.136, 7.007, 5.427]]}}, "run_times": ["melt and quench on the learned potential PET-MAD-S 1.6 (with VASP's single points, to correct its pressure), 6 runs (100 atoms): 5,356 to 6,555 s each on 4 vCPUs (AMD EPYC).", "r²SCAN+rVV10 relaxation in VASP, 6 runs (100 atoms): 249 to 1,486 s each on 16 vCPUs (AMD EPYC, Intel Xeon).", "r²SCAN response to a field in VASP, 4 runs (100 atoms): 578 to 1,722 s each on 16 vCPUs (AMD EPYC).", "r²SCAN+rVV10 force constants in VASP, 4 runs (100 atoms): 365 to 600 s each on 16 vCPUs (AMD EPYC, Intel Xeon).", "r²SCAN+rVV10 elastic constants in VASP, 6 runs (100 atoms): 462 to 974 s each on 16 vCPUs (AMD EPYC, Intel Xeon).", "HSE06 levels in VASP, 4 runs (100 atoms): 71 to 133 s each on 16 vCPUs (AMD EPYC, Intel Xeon).", "r²SCAN optical spectrum in VASP, 4 runs (100 atoms): 363 to 452 s each on 16 vCPUs (AMD EPYC)."]}